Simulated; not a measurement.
{"formula": "Ba2NbN3", "space_group": "C2/c", "property": "electric field gradients and quadrupole couplings", "method": {"name": "r²SCAN", "program": "dft", "known_error": "In our tests on 74 crystals, 83 quadrupole couplings of various elements lay typically 10% from the measured ones, and within 25% four times in five, though small ones can be far off."}, "notes": ["The gradients are for atoms at rest. Vzz is the tensor's principal value of largest size. A coupling is the size of eQVzz/h, for the isotope's tabulated quadrupole moment Q (Stone, IAEA, INDC(NDS)-0833, 2021). A site's number counts its element's sites in the structure's order.", "The remaining notes are on the crystal's structure and ground state.", "The gap in r²SCAN is typically 20 to 30% too narrow, by our tests."], "caution": "Some of these results are doubtful; see the notes after them.", "structure": {"cell": {"a": 6.174, "b": 11.815, "c": 13.278, "beta": 91.49}, "sites": [["Ba", "8f", 0.2426, 0.1138, 0.4237], ["Ba", "8f", 0.2464, 0.1986, 0.8569], ["Nb", "8f", 0.2386, 0.498, 0.3338], ["N", "4e", 0, 0.0063, 0.25], ["N", "4e", 0, 0.567, 0.25], ["N", "8f", 0.1852, 0.3435, 0.3707], ["N", "8f", 0.223, 0.0895, 0.0495]], "relaxed_in": "r²SCAN", "starting_structure": "a calculated one from the Materials Project"}, "values": {"sites": {"Ba1": {"Vzz_1e21_V_per_m2": -10.4, "asymmetry": 0.01, "isotope": "137Ba", "quadrupole_coupling_size_MHz": 59.3, "highest_NQR_line_MHz": 29.6}, "Ba2": {"Vzz_1e21_V_per_m2": -6.94, "asymmetry": 0.29, "isotope": "137Ba", "quadrupole_coupling_size_MHz": 39.6, "highest_NQR_line_MHz": 20.1}, "Nb": {"Vzz_1e21_V_per_m2": -3.75, "asymmetry": 0.73, "Vzz_axis": "towards a neighbouring N", "isotope": "93Nb", "quadrupole_coupling_size_MHz": 29.0, "highest_NQR_line_MHz": 4.62}, "N1": {"Vzz_1e21_V_per_m2": -2.36, "asymmetry": 0.33, "isotope": "14N", "quadrupole_coupling_size_MHz": 1.17, "highest_NQR_line_MHz": 0.97}, "N2": {"Vzz_1e21_V_per_m2": -2.49, "asymmetry": 0.06, "isotope": "14N", "quadrupole_coupling_size_MHz": 1.23, "highest_NQR_line_MHz": 0.944}, "N3": {"Vzz_1e21_V_per_m2": -2.55, "asymmetry": 0.85, "isotope": "14N", "quadrupole_coupling_size_MHz": 1.26, "highest_NQR_line_MHz": 1.21}, "N4": {"Vzz_1e21_V_per_m2": 2.42, "asymmetry": 0.99, "isotope": "14N", "quadrupole_coupling_size_MHz": 1.19, "highest_NQR_line_MHz": 1.19}}}, "ground_state": {"method": "r²SCAN", "program": "dft", "energy_above_hull_meV_per_atom": 0, "magnetic_order": "none"}, "notes_on_the_results": {"notes": ["By Löwdin's projections, Nb's d orbitals hold 3.63 electrons, and dxy + dx²−y² − (dxz + dyz)/2 − dz² is −0.06, with z along the axis of Vzz. These counts move charge from anions to cations, so they compare only between sites with like neighbours, and to about 0.03 electron. A positive imbalance makes Vzz more positive, but uneven p orbitals, which aren't counted, often outweigh it.", "Where the asymmetry is near 1, Vzz's sign and axis say little."]}, "run_times": {"this_property": ["r²SCAN single point with electric field gradients (24 atoms, 108 k-points): 14 s on 16 vCPUs (AMD EPYC).", "r²SCAN single point (24 atoms, 108 k-points): 16 s on 16 vCPUs (AMD EPYC).", "Together these used 8.0 vCPU-minutes."]}}